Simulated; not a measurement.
{"formula": "C8H10MnN12", "space_group": "P-1", "property": "Bader charges", "method": {"name": "r²SCAN+rVV10, with Bader's analysis of the density", "program": "our DFT code", "known_error": "In our tests on over 100 crystals, our DFT code's and VASP's mean charges of an element differed by 0.01 e in the median, and by about 0.3 e at most, in perchlorates, where our DFT code's match a calculation with all the electrons."}, "notes": ["Sites are numbered by element in the order of the structure's list, and are given only where an element's atoms differ by 0.05 e or more.", "A Bader charge is not an oxidation state: in a salt it's usually smaller, and in an alloy it also counts how the atoms share the space.", "Our own script averages the atoms' charges, and gives any maximum of the density on a bond between two like atoms of a non-metal or metalloid to those atoms.", "The remaining notes are on the crystal's structure and ground state.", "r²SCAN makes azides too stable beside N₂. So an azide can seem stable though the real one would release energy by giving off N₂.", "Without a U, the gap in r²SCAN+rVV10 of a compound with moments on an open d shell can be several times too narrow.", "r²SCAN+rVV10 can choose the wrong magnetic order, or give one to a crystal that really has none."], "caution": "The crystal's structure or ground state is in some doubt; see the notes after the results.", "values": {"mean_charges_e": {"Mn": 1.52, "C": 0.69, "N": -0.79, "H": 0.24}, "charges_of_unlike_sites_e": {"C1": 0.6, "C2": 1.12, "C3": 0.49, "C4": 0.56, "N1": -1.31, "N2": -1.35, "N3": -1.29, "N4": -0.47, "N5": -0.11, "N6": -0.22, "H1": 0.13, "H2": 0.5, "H3": 0.46, "H4": 0.08, "H5": 0.05}, "mean_basin_volumes_Å3": {"Mn": 10.3, "C": 8.5, "N": 14.4, "H": 5.0}}, "structure": {"cell": {"a": 3.43, "b": 7.633, "c": 12.36, "alpha": 102.11, "beta": 97.06, "gamma": 97.99}, "sites": [["Mn", "1a", 0, 0, 0], ["C", "2i", 0.0245, 0.2989, 0.2138], ["C", "2i", 0.0487, 0.3871, 0.3281], ["C", "2i", 0.1853, 0.0431, 0.265], ["C", "2i", 0.2115, 0.1305, 0.376], ["N", "2i", 0.02, 0.4411, 0.6434], ["N", "2i", 0.0908, 0.1308, 0.1838], ["N", "2i", 0.1444, 0.3001, 0.4088], ["N", "2i", 0.4597, 0.8297, 0.0286], ["N", "2i", 0.4654, 0.3858, 0.8628], ["N", "2i", 0.4952, 0.7194, 0.0837], ["H", "2i", 0.0549, 0.6317, 0.8515], ["H", "2i", 0.07, 0.3938, 0.5632], ["H", "2i", 0.1601, 0.3931, 0.7053], ["H", "2i", 0.2396, 0.9051, 0.2404], ["H", "2i", 0.2883, 0.061, 0.4419]], "relaxed_in": "r²SCAN+rVV10", "starting_structure": "a measured one from the Crystallography Open Database"}, "ground_state": {"method": "r²SCAN+rVV10", "program": "our DFT code", "energy_above_hull_meV_per_atom": 242, "magnetic_order": "ferromagnetic", "kind_of_order_is_decided_in_this_method": false}, "notes_on_the_results": {"notes": ["The basins leave out 3% of the cell, where the density is under 0.001 electrons per bohr³.", "The remaining notes are on the crystal's structure and ground state.", "The magnetic order is undecided, since the lowest states are too close to rank with confidence."]}, "run_times": {"this_property": ["Our DFT code, r²SCAN+rVV10 single point with Bader charges (31 atoms, 144 k-points, spin-polarised): 55 s on 16 vCPUs (AMD EPYC)."]}}